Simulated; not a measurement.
{"formula": "SrCa2F6", "space_group": "I4/mmm", "property": "Bader charges", "method": {"name": "r²SCAN, with Bader's analysis of the density", "program": "our DFT code", "known_error": "In our tests on over 100 crystals, our DFT code's and VASP's mean charges of an element differed by 0.01 e in the median, and by about 0.3 e at most, in perchlorates, where our DFT code's match a calculation with all the electrons."}, "notes": ["A Bader charge is not an oxidation state: in a salt it's usually smaller, and in an alloy it also counts how the atoms share the space.", "Our own script averages the atoms' charges, and gives any maximum of the density on a bond between two like atoms of a non-metal or metalloid to those atoms.", "The remaining notes are on the crystal's structure and ground state.", "The gap of a halide in r²SCAN is typically 25 to 35% too narrow, by our tests."], "structure": {"cell": {"a": 3.923, "c": 16.751}, "sites": [["Sr", "2a", 0, 0, 0], ["Ca", "4e", 0, 0, 0.3302], ["F", "4d", 0, 0.5, 0.25], ["F", "8g", 0, 0.5, 0.0892]], "relaxed_in": "r²SCAN", "starting_structure": "a calculated one from the Alexandria database"}, "values": {"mean_charges_e": {"Sr": 1.71, "Ca": 1.7, "F": -0.85}, "mean_basin_volumes_Å3": {"Sr": 15.8, "Ca": 11.6, "F": 14.9}}, "ground_state": {"method": "r²SCAN", "program": "our DFT code", "energy_above_hull_meV_per_atom": 14, "magnetic_order": "none"}, "run_times": {"this_property": ["Our DFT code, r²SCAN single point with Bader charges (9 atoms, 400 k-points): 7 s on 4 vCPUs (AMD EPYC)."]}}